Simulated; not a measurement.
{"formula": "Tl2SmErSe4", "space_group": "P2/m", "property": "relaxed structure and formation energy", "method": {"name": "r²SCAN+rVV10", "program": "our DFT code"}, "notes": ["A learned potential took the relaxation's first steps, and DFT finished it. No distortion of lower symmetry was looked for, except any that an order of spins or orbitals brings, so the crystal may be unstable against one.", "The values with spin–orbit coupling rest on a further run, with no atom moved. All the others leave it out. In our tests on six compounds, our DFT code and VASP differed by 0.01 eV per atom on average in the coupling's effect on the formation energy.", "The hull is built from a list of measured and predicted phases of these elements, in the same method. Most of those were relaxed by a learned potential and then loosely by DFT, which in a few left the potential's cell as it was.", "A label such as Tl1 counts that element's sites, in the structure's order.", "Our list of phases has no other structure of this formula, so none was compared.", "Sm and Er are calculated as trivalent, with their 4f electrons held in the core, so those moments and levels are left out. Their PAW files are pslibrary's, regenerated with an added f projector that was set by agreement with VASP.", "Holding 4f in the core leaves false steps in formation energy from one lanthanide to the next. The energy above the hull mostly cancels these steps. A frozen 4f shell overstates the lanthanides' contraction. In our r²SCAN tests against measured cells, insulators' volumes were typically 2% too large with Pr or Nd and 1 to 2% too small with Dy to Tm, against 0.5% too large with Y, La or Lu. Sm's empty 4f level may really lie below the conduction band, and narrow the gap.", "The gap in r²SCAN+rVV10 is typically 20 to 30% too narrow, by our tests.", "Its values with spin–orbit coupling are our DFT code's without it, plus the changes that VASP finds in r²SCAN, since our DFT code can't add it with our PAW files that hold 4f electrons in the core."], "values": {"formation_energy_eV_per_atom": -1.597, "energy_above_hull_meV_per_atom": 3, "band_gap_eV": 1.33, "gap_is_direct": false, "least_direct_gap_eV": 1.44, "density_g_per_cm3": 7.53, "volume_Å3_per_atom": 28.74, "magnetic_order_without_4f_moments": "none", "formation_energy_with_spin_orbit_eV_per_atom": -1.562, "band_gap_with_spin_orbit_eV": 1.29, "least_direct_gap_with_spin_orbit_eV": 1.39, "dimensions_of_bonding": 3, "is_polar": false, "nearest_neighbours_Å": {"Er–Se": 2.85, "Sm–Se": 2.91, "Tl–Se": 3.26}, "neighbours": {"Tl1": "6 Se at 3.32 Å [TlSe₆ octahedron, angles 78 to 102°]", "Tl2": "6 Se at 3.26 Å [TlSe₆ octahedron, angles 77 to 103°]", "Sm": "6 Se at 2.91 Å [SmSe₆ octahedron, angles 86 to 94°]", "Er": "6 Se at 2.85 Å [ErSe₆ octahedron, angles 87 to 93°]", "Se1": "1 Er at 2.85 Å, 2 Sm at 2.91 Å and 3 Tl (2 at 3.26 and 1 at 3.32 Å)", "Se2": "2 Er at 2.85 Å, 1 Sm at 2.91 Å and 3 Tl (1 at 3.26 and 2 at 3.32 Å)"}, "lowest_mixture_of_other_formulas": [{"formula": "TlErSe2", "space_group": "R-3m", "share_of_atoms": 0.5, "formation_energy_eV_per_atom": -1.601, "structure_is_from": "the Materials Project"}, {"formula": "TlSmSe2", "space_group": "R-3m", "share_of_atoms": 0.5, "formation_energy_eV_per_atom": -1.599, "structure_is_from": "the Materials Project"}], "energy_above_that_mixture_meV_per_atom": 3}, "structure": {"cell": {"a": 7.199, "b": 4.154, "c": 8.054, "beta": 107.31}, "sites": [["Tl", "1a", 0, 0, 0], ["Tl", "1e", 0.5, 0.5, 0], ["Sm", "1f", 0, 0.5, 0.5], ["Er", "1g", 0.5, 0, 0.5], ["Se", "2m", 0.2431, 0, 0.7088], ["Se", "2n", 0.2716, 0.5, 0.2946]], "relaxed_in": "r²SCAN+rVV10", "before_relaxation": {"source": "a calculated one from the Alexandria database", "space_group": "P2/m", "cell": {"a": 7.3, "b": 4.213, "c": 8.14, "beta": 107.36}, "sites": [["Tl", "1a", 0, 0, 0], ["Tl", "1e", 0.5, 0.5, 0], ["Sm", "1f", 0, 0.5, 0.5], ["Er", "1g", 0.5, 0, 0.5], ["Se", "2m", 0.2422, 0, 0.707], ["Se", "2n", 0.2719, 0.5, 0.2961]]}}, "notes_on_the_results": {"notes": ["Through its 6 Se, Tl1 shares edges with 6 Tl, 4 Sm and 2 Er, and corners with 6 Er. Through its 6 Se, Tl2 shares edges with 6 Tl, 2 Sm and 4 Er, and corners with 6 Sm. Through its 6 Se, Sm shares edges with 6 Tl, 2 Sm and 4 Er, and corners with 6 Tl. Through its 6 Se, Er shares edges with 6 Tl, 4 Sm and 2 Er, and corners with 6 Tl.", "The formation energy is relative to hcp Tl, rhombohedral Sm, hcp Er (taken without spin, though weak 5d moments would lower that metal by about 20 meV per atom in r²SCAN with 4f frozen) and trigonal Se.", "No moments survive from a start with parallel spins.", "The band gap is indirect, from the zone-boundary point k = (0, 0, 0.5) to the zone-boundary point k = (0.5, 0.5, −0.5). The least direct gap lies at the zone-boundary point k = (0, 0, 0.5). Here k is in the reciprocal axes of the conventional cell.", "In VASP's r²SCAN, the gap with spin–orbit coupling is 1.34 eV, against 1.38 eV without it."], "on_the_method": {"known_error": "On compounds with a large volume per atom in our tests, it missed measured formation enthalpies by 0.06 eV per atom and volumes by 1.7% on average. Its competing phases and elements may have used any of our builds. Put on one zero, their energies agreed within 0.13 meV per atom in nine of ten, but about one magnetic run in fifty ended in another state."}}, "run_times": {"relaxation_and_ground_state": ["The learned potential PET-OMat, first guess at the structure, which DFT may not use (8 atoms): 8 s on 4 vCPUs (AMD EPYC).", "Our DFT code, r²SCAN+rVV10 single point (8 atoms, 36 k-points, spin-polarised): 7 s on 4 vCPUs (AMD EPYC).", "Our DFT code, r²SCAN+rVV10 relaxation (8 atoms, 36 k-points, 6 steps): 13 s on 4 vCPUs (AMD EPYC).", "Our DFT code, r²SCAN+rVV10 relaxation (8 atoms, 168 k-points, 5 steps): 19 s on 16 vCPUs (Intel Xeon).", "Our DFT code, r²SCAN+rVV10 single point with band energies (8 atoms, 36 k-points, bands at 110 k-points): 5 s on 16 vCPUs (AMD EPYC).", "Our DFT code, r²SCAN+rVV10 single point with band energies (8 atoms, 36 k-points, bands at 51 k-points): 12 s on 4 vCPUs (AMD EPYC)."]}}